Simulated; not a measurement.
{"formula": "Mo3B2", "space_group": "P4/mbm", "property": "orbital make-up of the electronic states", "method": {"name": "r²SCAN, with Löwdin's projections of the states", "program": "our DFT code", "known_error": "In our tests on 61 crystals, our DFT code and VASP agreed within 0.05 eV on a centre and 1 point on a share nine times in ten, but another choice of orbitals often changes a share by 10 to 60% of itself, and typically moves a centre by 0.1 eV, or by 0.3 for an early metal's d and 0.7 for a metal's p."}, "notes": ["Our DFT code projects the states on free atoms' orbitals, made orthogonal by Löwdin's method, and our own script averages over energy, so counts and shares are approximate.", "A shell's centre is the mean energy of the middle 80% of its filled states, over all its element's atoms, and its marks are the means around their 10% and 90% points. Its count includes its share of the bonds, so a formally empty shell has one too.", "Energies are from the Fermi level, and states are counted down to −17 eV. A shell may have gaps between its marks, so its centre is a mean and needn't be a level. Weight in a distant band can pull a mark far out, and the centre too.", "Densities of states are of both spins, and are converged to about 5%, except beside narrow peaks and in dips. Those at the Fermi level are averaged over about 0.1 eV, so beside a steep edge they take in its tail.", "The rest of the states lies in shells that aren't named, such as most elements' outer s, or in no orbital, as between the atoms. Most metals' empty p shells aren't projected on, so their neighbours' counts and shares take in part of that weight."], "values": {"filled_shells": {"Mo 4d": {"electrons_per_atom": 5.1, "centre_eV": -3.63, "lower_mark_eV": -6.9, "upper_mark_eV": -0.9}, "B 2p": {"electrons_per_atom": 2.5, "centre_eV": -4.7, "lower_mark_eV": -7.9, "upper_mark_eV": -2.3}}, "states_at_the_fermi_level_per_eV_per_atom": 0.47, "mean_states_per_eV_per_atom_in_ranges_from_the_fermi_level": {"−1.5 to 0 eV": 0.37, "−0.3 to 0 eV": 0.44, "0 to 0.3 eV": 0.51, "0 to 1.5 eV": 0.61}, "shares_at_the_fermi_level_percent": {"Mo 4d": 88, "B 2p": 8, "the rest": 3}, "states_at_the_fermi_level_per_eV_per_atom_of_its_element": {"Mo 4d": 0.69, "B 2p": 0.098}}, "structure": {"cell": {"a": 6.01, "c": 3.145}, "sites": [["Mo", "2a", 0, 0, 0], ["Mo", "4h", 0.1729, 0.6729, 0.5], ["B", "4g", 0.3877, 0.8877, 0]], "relaxed_in": "r²SCAN", "starting_structure": "a calculated one from the Materials Project"}, "ground_state": {"method": "r²SCAN", "program": "our DFT code", "energy_above_hull_meV_per_atom": 21, "magnetic_order": "none"}, "notes_on_the_results": {"notes": ["Within 1.5 eV of the Fermi level the density of states, per eV and atom and averaged over about 0.1 eV, is highest (0.80) at the upper end of that range. Within 1.5 eV of the Fermi level it is lowest (0.25) at the lower end of that range."]}, "run_times": {"this_property": ["Our DFT code, r²SCAN single point with density of states (10 atoms, 396 k-points, 2,541-point k-mesh for the density of states): 9 s on 16 vCPUs (AMD EPYC)."]}}